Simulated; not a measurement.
{"formula": "Y4SnBiN", "space_group": "Cmcm", "property": "plasma frequency and Fermi velocity", "method": {"name": "r²SCAN+rVV10", "program": "The DFT code and BoltzTraP2 26.3.1", "known_error": "In our tests on 28 metals, its plasma frequencies missed the measured ones by 13% in the median and were mostly too high, most of all in the magnets Fe and FeSn, at 1.7 and 2.6 times the measured."}, "notes": ["BoltzTraP2 interpolated the bands from 268 irreducible k-points. The sums over the Fermi surface are at 300 K, without spin–orbit coupling. The plasma frequency is Drude's, unscreened. All electrons are taken to have one mean free path λ, which isn't calculated. Correlations that make electrons heavier are left out.", "These are the figures of the magnetic order that is given, and can change much with that order."], "caution": "The crystal's structure or ground state is in some doubt; see the notes after the results.", "structure": {"cell": {"a": 6.58, "b": 16.181, "c": 6.585}, "sites": [["Y", "4c", 0, 0.0852, 0.25], ["Y", "4c", 0, 0.4106, 0.25], ["Y", "8d", 0.25, 0.25, 0], ["Sn", "4c", 0, 0.8915, 0.25], ["Bi", "4c", 0, 0.6061, 0.25], ["N", "4c", 0, 0.2511, 0.25]], "relaxed_in": "r²SCAN+rVV10", "starting_structure": "a calculated one from the Alexandria database"}, "values": {"plasma_frequency_eV": 2.5, "rms_fermi_velocity_1e5_m_per_s": 3.8, "resistivity_times_mean_free_path_1e-16_ohm_m2": 31.6, "lowest_plasma_frequency_eV": 2.19, "highest_plasma_frequency_eV": 2.64, "resistivity_times_mean_free_path_along_best_axis_1e-16_ohm_m2": 29.1, "resistivity_times_mean_free_path_along_worst_axis_1e-16_ohm_m2": 37.9, "spin_polarisation_of_current_percent": 36}, "ground_state": {"method": "r²SCAN+rVV10", "program": "dft", "energy_above_hull_meV_per_atom": 80, "magnetic_order": "ferromagnetic"}, "notes_on_the_results": {"notes": ["The plasma frequency is 2.64 eV along c, 2.64 along a and 2.19 along b, with a root mean square of 2.50.", "The resistivity times λ is 29.1 × 10⁻¹⁶ Ω m² along c, 29.2 along a and 37.9 along b, with a harmonic mean of 31.6.", "The mean plasma frequency is 2.06 eV for the majority spin and 1.42 eV for the minority spin, which add in squares. In these sums the two spins have 0.27 and 0.14 states per eV and atom, with root-mean-square velocities of 3.86 and 3.69 × 10⁵ m/s. With one relaxation time, the current's spin polarisation is 36%, in favour of the majority spin.", "The remaining notes are on the crystal's structure and ground state.", "DFT often gives a metal weak moments that the real one lacks, so this one's may not be real."]}, "run_times": {"this_property": ["r²SCAN+rVV10 single point with band energies, 5 runs (14 atoms, 270 k-points, spin-polarised): from 26 s (bands at 42 k-points) to 2.1 min (bands at 320 k-points) on 16 vCPUs, summing to 4.6 min.", "BoltzTraP2, band interpolation and Boltzmann transport, 3 runs (14 atoms, 18 bands): from 3 s (42 irreducible k-points) to 4 s (268 irreducible k-points) on 4 vCPUs (Intel Xeon), summing to 10 s.", "Together these used 75 vCPU-minutes."]}}